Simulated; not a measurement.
{"series": "Capture at the levels of S_Si–S_Si in silicon", "what_changes": "the charge", "about": "These values are gathered from the members' own records, and the series may have further members that aren't given here. A pair of members is compared in the methods that have both. The methods disagree on it if two put it in opposite orders, each by more than any stated margin, and it's otherwise too close to tell if one is within that margin. Signs are counted likewise. A percentage is null where the mean size is within the margin. Agreement between methods doesn't show that they're right.", "quantities": [{"quantity": "the level above the valence band, in eV", "methods_and_checks": ["DFT, in supercells of 120 to 224 sites, with the screened hybrid HSE06, r²SCAN with 1/ε∞ of exact exchange (DD-r²SCAN), the middle-range hybrid HISS and plain r²SCAN. Each has its own band edges and its own curves, along the line between the two charges' minima. A small v is a vacancy. HSE06's levels passed their lab check, missing 55 measured ones, mostly in Si, Ge and GaN, by 0.13 eV on average (10% of the gap), while HISS's and r²SCAN's failed it. HSE06's differences within a host missed by 0.14 eV, nearly their own mean size, its only three in oxides were about 0.4 eV too shallow, and no gate oxide or silicon nitride was checked."], "members": [{"member": "(+2/+1)", "HSE06": 0.79, "DD-r²SCAN": 0.72, "HISS": 1.07, "r²SCAN": 0.44}, {"member": "(+1/0)", "note": "Its own record has further notes.", "HSE06": 1.03, "DD-r²SCAN": 0.98, "HISS": 1.32, "r²SCAN": 0.68}], "agreement": {"margin": 0.03, "all methods": {"on_each_member's_sign": {"agree": 2, "disagree": 0}, "on_each_pair's_order": {"agree": 1, "disagree": 0}}, "DD-r²SCAN against HSE06": {"on_each_member's_sign": {"agree": 2, "disagree": 0}, "on_each_pair's_order": {"agree": 1, "disagree": 0}, "mean_difference": -0.06, "mean_absolute_difference_as_percent_of_the_mean_size": 6.6, "mean_absolute_difference_in_changes_between_members_as_percent_of_their_mean_size": 8.3}, "HISS against HSE06": {"on_each_member's_sign": {"agree": 2, "disagree": 0}, "on_each_pair's_order": {"agree": 1, "disagree": 0}, "mean_difference": 0.285, "mean_absolute_difference_as_percent_of_the_mean_size": 31.3, "mean_absolute_difference_in_changes_between_members_as_percent_of_their_mean_size": 4.2}, "r²SCAN against HSE06": {"on_each_member's_sign": {"agree": 2, "disagree": 0}, "on_each_pair's_order": {"agree": 1, "disagree": 0}, "mean_difference": -0.35, "mean_absolute_difference_as_percent_of_the_mean_size": 38.5, "mean_absolute_difference_in_changes_between_members_as_percent_of_their_mean_size": 0.0}}}, {"quantity": "the mean of the two charges' relaxation energies, in eV", "methods_and_checks": ["DFT, in supercells of 120 to 224 sites, with the screened hybrid HSE06, r²SCAN with 1/ε∞ of exact exchange (DD-r²SCAN), the middle-range hybrid HISS and plain r²SCAN. Each has its own band edges and its own curves, along the line between the two charges' minima. A small v is a vacancy. These missed their lab check: 20 in HSE06, mostly in GaN, were too large by 0.17 eV on average (53% of their mean), as an offset and not a factor, though changes within a host were good to 28%."], "members": [{"member": "(+2/+1)", "HSE06": 0.02, "DD-r²SCAN": 0.02, "HISS": 0.02, "r²SCAN": 0.02}, {"member": "(+1/0)", "note": "Its own record has further notes.", "HSE06": 0.01, "DD-r²SCAN": 0.01, "HISS": 0.01, "r²SCAN": 0.01}], "agreement": {"margin": 0.03, "all methods": {"on_each_member's_sign": {"agree": 0, "disagree": 0, "too_close_to_tell": 2}, "on_each_pair's_order": {"agree": 0, "disagree": 0, "too_close_to_tell": 1}}, "DD-r²SCAN against HSE06": {"on_each_member's_sign": {"agree": 0, "disagree": 0, "too_close_to_tell": 2}, "on_each_pair's_order": {"agree": 0, "disagree": 0, "too_close_to_tell": 1}, "mean_difference": 0.0, "mean_absolute_difference_as_percent_of_the_mean_size": null, "mean_absolute_difference_in_changes_between_members_as_percent_of_their_mean_size": null}, "HISS against HSE06": {"on_each_member's_sign": {"agree": 0, "disagree": 0, "too_close_to_tell": 2}, "on_each_pair's_order": {"agree": 0, "disagree": 0, "too_close_to_tell": 1}, "mean_difference": 0.0, "mean_absolute_difference_as_percent_of_the_mean_size": null, "mean_absolute_difference_in_changes_between_members_as_percent_of_their_mean_size": null}, "r²SCAN against HSE06": {"on_each_member's_sign": {"agree": 0, "disagree": 0, "too_close_to_tell": 2}, "on_each_pair's_order": {"agree": 0, "disagree": 0, "too_close_to_tell": 1}, "mean_difference": 0.0, "mean_absolute_difference_as_percent_of_the_mean_size": null, "mean_absolute_difference_in_changes_between_members_as_percent_of_their_mean_size": null}}}]}